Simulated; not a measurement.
{"formula": "V3Ge", "space_group": "Pm-3n", "property": "relaxed structure and ground state", "method": {"name": "BEEF-vdW", "program": "VASP 6.6.1", "in_general": "The crystal is relaxed with density functional theory in VASP, a plane-wave PAW code, using BEEF-vdW, a nonlocal van der Waals functional that was trained on molecules, solids and surfaces, with spin. DFT starts from a learned potential's guess (PET-MAD or PET-OMat) where that lies near the starting structure, and from the starting structure too where the guess goes far. A few collinear magnetic orders are tried wherever a moment survives, and the relaxation keeps the starting symmetry unless such an order lowers it. All this is at 0 K, for perfectly ordered crystals, without zero-point energy, spin–orbit coupling or a Hubbard U. VASP gives the energies, forces and stresses, and our own optimiser moves the atoms and the cell, with the stress corrected for the finite cutoff."}, "structure": {"cell": {"a": 4.766}, "sites": [["V", "6c", 0.25, 0, 0.5], ["Ge", "2a", 0, 0, 0]], "relaxed_in": "BEEF-vdW", "starting_structure": "a measured one from the Crystallography Open Database", "before_relaxation": {"space_group": "Pm-3n", "cell": {"a": 4.775}, "sites": [["V", "6c", 0.25, 0, 0.5], ["Ge", "2a", 0, 0, 0]]}}, "values": {"volume_Å3_per_atom": 13.53, "density_g_per_cm3": 6.92, "formation_energy_eV_per_atom": -0.314, "band_gap_eV": 0.0, "magnetic_order": "none"}, "measured": ["Measured at an unlisted temperature: a = 4.775 Å (Soviet Physics - Solid State (New York) 20, 2090, 1978; COD 1538974). The relaxed volume is 0.6% smaller."], "notes_on_the_results": {"notes": ["Relaxed V₃Ge: space group Pm-3n, 8 atoms in the primitive cell, 13.53 Å³ per atom, 6.92 g/cm³", "Neighbours: V has 10 V (2 at 2.38 and 8 at 2.92 Å) and 4 Ge at 2.66 Å. Ge has 12 V at 2.66 Å [icosahedron].", "Formation energy: −0.314 eV per atom, from bcc V (space group Im-3m) and Ge (space group Fd-3m).", "Magnetism: no moments. No lower state came from starting with parallel or opposed spins. The first, coarse run had moments, which died in the relaxation.", "Band gap (BEEF-vdW): none, so it is a metal. The density of states at the Fermi level, averaged over about 0.1 eV, is 1.85 per eV per atom."]}, "run_times": {"this_calculation": ["VASP, BEEF-vdW single point, 6 runs (8 atoms): from 35 s (54 k-points, spin-polarised, light settings) to 2.9 min (256 k-points, spin-polarised, light settings) on 16 vCPUs, summing to 9.1 min.", "VASP, BEEF-vdW single point, 3 runs (16 atoms, 128 k-points, spin-polarised, light settings): 4.9 to 7.5 min each on 32 vCPUs, summing to 17 min.", "The learned potential PET-OMat, finite-difference Hessian to precondition DFT's relaxation, 2 runs (8 atoms): 8 to 11 s each on 4 vCPUs (AMD EPYC).", "VASP, BEEF-vdW relaxation, 2 runs (8 atoms, 256 k-points, spin-polarised, 3 steps): 4.0 min each on 16 vCPUs (AMD EPYC).", "VASP, BEEF-vdW single point with band energies (8 atoms, 500 k-points, bands at 72 k-points): 2.6 min on 16 vCPUs (AMD EPYC).", "Together these used 15 vCPU-hours."]}}